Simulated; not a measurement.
{"formula": "Rb3SrHg2F9", "space_group": "P-3m1", "property": "effective masses", "method": {"name": "r²SCAN without spin–orbit coupling or phonons, as the bare bands' conductivity masses, averaged over each edge's carriers at 300 K", "program": "The DFT code and BoltzTraP2 26.3.1", "known_error": "In our tests against HSE06 with spin–orbit coupling, r²SCAN's mean masses were 8% off for the electrons of 12 semiconductors and 13% off for the holes of nine, which were mostly too light."}, "notes": ["A carrier's mass is the harmonic mean over directions.", "The distance to the next band is the least at one k-point, among the states within 0.1 eV of the edge.", "Spin–orbit coupling on its heavy atoms can change the masses markedly.", "The remaining notes are on the crystal's structure and ground state.", "The gap of a halide in r²SCAN is typically 25 to 35% too narrow, by our tests.", "With spin–orbit coupling a gap in r²SCAN is usually too narrow, so it needn't be nearer the real one than the gap without."], "structure": {"cell": {"a": 6.454, "c": 8.141}, "sites": [["Rb", "1a", 0, 0, 0], ["Rb", "2d", "1/3", "2/3", 0.2865], ["Sr", "1b", 0, 0, 0.5], ["Hg", "2d", "1/3", "2/3", 0.8325], ["F", "3e", 0.5, 0, 0], ["F", "6i", 0.1637, 0.8363, 0.6823]], "relaxed_in": "r²SCAN", "starting_structure": "a calculated one from the Alexandria database"}, "values": {"electron_mass_mₑ": 0.56, "electron_masses_by_direction_mₑ": {"in the ab plane": 0.5, "along c": 0.73}, "electron_density_of_states_mass_mₑ": 0.56, "effective_density_of_conduction_states_at_300_K_per_cm3": 1e+19, "conduction_bottom_at": "Γ", "distance_to_the_next_conduction_band_eV": 2.31, "hole_mass_mₑ": 2.0, "hole_masses_by_direction_mₑ": {"in the ab plane": 2.0, "along c": 2.1}, "hole_density_of_states_mass_mₑ": 10, "effective_density_of_valence_states_at_300_K_per_cm3": 8e+20, "valence_top_at": "L", "distance_to_the_next_valence_band_eV": 0.0}, "ground_state": {"method": "r²SCAN", "program": "dft", "energy_above_hull_meV_per_atom": 36, "magnetic_order": "none"}, "notes_on_the_results": {"notes": ["The valence band comes within 0.02 eV of its top at Γ too."]}, "run_times": {"this_property": ["r²SCAN single point with band energies, 2 runs (15 atoms, 36 k-points): 26 s (bands at 31 k-points) and 34 s (bands at 41 k-points) on 4 vCPUs (Intel Xeon).", "r²SCAN single point with band energies, 4 runs (15 atoms, 36 k-points): from 16 s (bands at 203 k-points) to 36 s (bands at 320 k-points) on 16 vCPUs, summing to 98 s.", "BoltzTraP2, band interpolation and Boltzmann transport (15 atoms, 3 bands, 497 irreducible k-points): 14 s on 4 vCPUs (Intel Xeon).", "Together these used 31 vCPU-minutes."]}}